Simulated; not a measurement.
{"formula": "Sr2TiMoO6", "space_group": "P2_1/c", "property": "Bader charges", "method": {"name": "r²SCAN+U (U = 1.4 eV on Ti and 2.7 eV on Mo), with Bader's analysis of the density", "program": "our DFT code", "known_error": "In our tests on over 100 crystals, our DFT code's and VASP's mean charges of an element differed by 0.01 e in the median, and by about 0.3 e at most, in perchlorates, where our DFT code's match a calculation with all the electrons."}, "notes": ["A Bader charge is not an oxidation state: in a salt it's usually smaller, and in an alloy it also counts how the atoms share the space.", "Our own script averages the atoms' charges, and gives any maximum of the density on a bond between two like atoms of a non-metal or metalloid to those atoms.", "The remaining notes are on the crystal's structure and ground state.", "The crystal's structure is within 0.1 Å of space group C2/m.", "The gap in r²SCAN+U may be too narrow, but a U on Mo or W can also open a gap in a crystal that is really a metal.", "r²SCAN+U can choose the wrong magnetic order, or give one to a crystal that really has none."], "caution": "The crystal's structure or ground state is in some doubt; see the notes after the results.", "values": {"mean_charges_e": {"Sr": 1.63, "Ti": 2.36, "Mo": 2.35, "O": -1.33}, "mean_basin_volumes_Å3": {"Sr": 15.7, "Ti": 6.7, "Mo": 10.1, "O": 12.6}}, "structure": {"cell": {"a": 5.641, "b": 5.606, "c": 9.652, "beta": 125.65}, "sites": [["Sr", "4e", 0.2472, 0.0027, 0.7498], ["Ti", "2a", 0, 0, 0], ["Mo", "2d", 0.5, 0, 0.5], ["O", "4e", 0.2119, 0.2545, 0.475], ["O", "4e", 0.2288, 0.746, 0.4764], ["O", "4e", 0.2943, 0.0009, 0.2482]], "relaxed_in": "r²SCAN+U (U = 1.4 eV on Ti and 2.7 eV on Mo)", "starting_structure": "a calculated one from the Alexandria database"}, "ground_state": {"method": "r²SCAN+U", "program": "our DFT code", "energy_above_hull_meV_per_atom": 3, "magnetic_order": "antiferromagnetic"}, "notes_on_the_results": {"notes": ["The remaining notes are on the crystal's structure and ground state.", "In its magnetic order, a distortion shifts atoms by up to 0.02 Å, which is averaged out in the structure that is given."]}, "run_times": {"this_property": ["Our DFT code, r²SCAN+U single point with Bader charges (40 atoms, 96 k-points, spin-polarised): 1.9 min on 16 vCPUs (AMD EPYC)."]}}